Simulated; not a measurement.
{"formula": "Mn3Al2B2", "space_group": "Cmmm", "property": "surface energy and work function", "of": {"face": "(0 6 1)", "termination": "B, with Mn at 0.17 Å beneath it as cut"}, "method": {"name": "r²SCAN on a slab", "program": "dft", "known_error": "In our r²SCAN tests on four faces of Fe and Ni, work functions were 0.25 to 1.0 eV too low, and Fe's mean surface energy matched measurement; other magnets' are untested."}, "notes": ["The slab was started in the crystal's magnetic order, and no other was tried at the face.", "The surface stress is rough: in our test on one face of a metal, it went from 0.8 to 1.9 N/m with the mesh and the thickness.", "The moments are sizes, for each element's outermost atoms, however deep those lie. Each is within a sphere whose radius is about 0.4 of its atom's shortest bond, so a change in that bond at the face changes the value by that alone.", "The cut breaks 21.7 Mn–Al (2.59 to 2.65 Å), 19.0 Mn–Mn (2.78 to 3.06 Å), 16.3 Mn–B (2.24 Å), 5.4 Al–B (2.30 Å) and 2.7 Al–Al (2.95 Å) bonds per nm², for the two new faces together.", "The slab is bare and stoichiometric. A learned potential (PET-OMat) chose its cut and starting positions, from which r²SCAN relaxed it. A reconstruction may have been missed, and no other thickness was tried.", "The remaining notes are on the crystal's structure and ground state.", "r²SCAN can give a metal moments that are too large, or that the real one lacks, and can choose the wrong order."], "structure": {"cell": {"a": 2.958, "b": 16.935, "c": 3.052}, "sites": [["Mn", "2a", 0, 0, 0], ["Mn", "4i", 0, 0.1805, 0], ["Al", "4j", 0, 0.413, 0.5], ["B", "4j", 0, 0.2774, 0.5]], "relaxed_in": "r²SCAN", "starting_structure": "a calculated one from the Alexandria database", "slab": {"atoms": 84, "thickness_A": 12.4, "surface_cell": {"a": 2.96, "b": 24.94, "gamma": 90.0}}}, "values": {"surface_energy_J_per_m2": 1.7, "work_function_eV": 4.59, "tensile_surface_stress_averaged_over_directions_N_per_m": 1.5, "outer_atoms_move_out_from_slab_middle_A": {"B": -0.18}, "moment_within_spheres_of_topmost_atoms_μB": {"Mn": 3.06}, "their_moment_within_spheres_in_the_crystal_μB": {"Mn": 2.75}}, "ground_state": {"method": "r²SCAN", "program": "dft", "energy_above_hull_meV_per_atom": 33, "magnetic_order": "antiferromagnetic"}, "run_times": {"this_property": ["The learned potential PET-OMat, first guess at the structure, which DFT may not use (14 atoms): 8 s on 4 vCPUs (AMD EPYC).", "The learned potential PET-OMat, screening and relaxations of candidate slabs, 4 runs: from 67 s (at most 96 atoms, 1 face) to 2.5 min (at most 96 atoms, 11 faces) on 16 vCPUs, summing to 7.2 min.", "r²SCAN relaxation in a fixed cell, 6 runs (spin-polarised, cell with vacuum): from 43 s (28 atoms, 78 k-points, 4 steps) to 2.5 min (84 atoms, 26 k-points, 6 steps) on 16 vCPUs (AMD EPYC), summing to 9.8 min.", "r²SCAN single point, 11 runs (spin-polarised): from 33 s (14 atoms, 1,368 k-points) to 2.6 min (84 atoms, 57 k-points, cell with vacuum) on 16 vCPUs (AMD EPYC), summing to 17 min.", "Together these used 9.0 vCPU-hours.", "These runs were for 6 cuts of its faces together."]}}